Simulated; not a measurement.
{"formula": "Ga3AlN4", "space_group": "Cm", "property": "point defect", "of": {"defect": "Al on Ga's site", "site": ["Ga", "2a", 0, 0, 0]}, "method": {"name": "HSE06 supercell at one k-point, with the atoms held where r²SCAN left them after a search in PBEsol, and corrected for its size", "program": "VASP 6.6.1, with our DFT code for the band gap and the permittivities, and pydefect 0.10.1 for the correction", "known_error": "This sort of defect wasn't checked systematically, but donors' levels deeper than 0.1 eV were 0.3 eV from measured ones on average, and anion vacancies' 0.5 eV."}, "notes": ["VASP then ran HSE06 on one of the defect's structures and on the perfect cell, with the atoms held. Those are the states that were stable in r²SCAN or might become so, and the hybrid hasn't tested any other charge. The valence-band top is the perfect cell's highest level, moved by r²SCAN's step from its k-point to the true top, and the gap of 3.7 eV is HSE06's by our DFT code.", "An electron that might trap itself beside it wasn't sought. Only the nearest neighbours are listed, so longer bonds may be left out.", "The remaining notes are on the crystal's structure and ground state.", "The gap in r²SCAN is typically 20 to 30% too narrow, by our tests."], "caution": "Some of these results are doubtful; see the notes after them.", "structure": {"cell": {"a": 11.647, "b": 3.164, "c": 5.477, "beta": 118.05}, "sites": [["Ga", "2a", 0, 0, 0], ["Ga", "2a", 0.2487, 0, 0.5817], ["Ga", "2a", 0.498, 0, 0.4964], ["Al", "2a", 0.7482, 0, 0.0808], ["N", "2a", 0.1908, 0, 0.1837], ["N", "2a", 0.4379, 0, 0.7712], ["N", "2a", 0.6879, 0, 0.6937], ["N", "2a", 0.9332, 0, 0.2651]], "relaxed_in": "r²SCAN", "starting_structure": "an ordered model of a disordered alloy, made by putting other elements into a structure from the Materials Project or the Crystallography Open Database and relaxing it with the learned potential PET-OMat"}, "values": {"host_band_gap_eV": 3.73, "stable_charges": [0], "transition_levels": []}, "ground_state": {"method": "r²SCAN", "program": "our DFT code", "energy_above_hull_meV_per_atom": 4, "magnetic_order": "none"}, "notes_on_the_results": {"notes": ["Charges from +2 to −2 were calculated, in a supercell of 72 atoms whose images lie 9.5 Å apart. There, at one mean-value k-point, away from Γ, VASP relaxed 16 defect structures with PBEsol, and then, with r²SCAN, the best at each charge that the defect held. A relaxation stops, often at its first step in the second functional, once it is predicted to gain under 4 meV more in the first or 8 meV in the second, and that gain is counted. One that runs out of steps may have up to 50 meV left. The size correction (after Kumagai and Oba) uses a static permittivity of 9.0 to 10.1 by axis. Of three sites it is on the one that is lowest at a charge of 0, by 0.00 and 0.04 eV in PBEsol. Its other charges were started only there, and on another site its levels may differ.", "The defect is neutral at every Fermi level, with no level found in the gap. No positive state was found to be stable in the gap. No negative state was found to be stable in the gap.", "Counting from the valence-band top, the study from r²SCAN's energies, in the same gap, has no level in the gap.", "At a charge of 0, it has 4 N at 1.87 to 1.90 Å, where Ga had 4 N at 1.93 to 1.96 Å.", "HSE06 often makes so wide a gap too narrow, by a few tenths of an eV or, in the widest, by over 2 eV, so levels may lie further from one edge or both than is given, and one just inside the true gap may be missed.", "Another form of this crystal is 1 meV per atom lower, so this one may be unstable to a distortion that this supercell can't hold."]}, "run_times": {"this_property": ["Our DFT code, r²SCAN single point (8 atoms, 120 k-points): 7 s on 4 vCPUs (AMD EPYC).", "Our DFT code, HSE06 single point (8 atoms, 135 k-points): 28 s on 16 vCPUs (AMD EPYC).", "Our DFT code, r²SCAN single point with band energies (8 atoms, 243 k-points, bands at 4 k-points): 7 s on 4 vCPUs (AMD EPYC).", "Our DFT code, r²SCAN DFPT Γ-point phonons, permittivity and Born charges with their ground state (8 atoms, 200 k-points, further k-points of its own for the field's response): 19 s on 16 vCPUs (AMD EPYC).", "pydefect, finite-size charge corrections, 15 runs: 2 to 4 s each on 4 vCPUs, summing to 39 s.", "Its runs, timed or not, include those on the perfect crystal, and the semilocal search for the defect's structures."]}}